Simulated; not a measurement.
{"formula": "Sn3(BF4)F5", "space_group": "P2_1/c", "property": "Bader charges", "method": {"name": "r²SCAN+rVV10, with Bader's analysis of the density", "program": "our DFT code", "known_error": "In our tests on over 100 crystals, our DFT code's and VASP's mean charges of an element differed by 0.01 e in the median, and by about 0.3 e at most, in perchlorates, where our DFT code's match a calculation with all the electrons."}, "notes": ["Sites are numbered by element in the order of the structure's list, and are given only where an element's atoms differ by 0.05 e or more.", "A Bader charge is not an oxidation state: in a salt it's usually smaller, and in an alloy it also counts how the atoms share the space.", "Our own script averages the atoms' charges, and gives any maximum of the density on a bond between two like atoms of a non-metal or metalloid to those atoms.", "The values leave out spin–orbit coupling.", "The remaining notes are on the crystal's structure and ground state.", "The gap of a halide in r²SCAN+rVV10 is typically 25 to 35% too narrow, by our tests."], "caution": "The crystal's structure or ground state is in some doubt; see the notes after the results.", "structure": {"cell": {"a": 9.929, "b": 7.467, "c": 10.668, "beta": 98.03}, "sites": [["Sn", "4e", 0.0555, 0.1576, 0.1805], ["Sn", "4e", 0.2132, 0.6371, 0.0604], ["Sn", "4e", 0.3228, 0.1094, 0.9415], ["B", "4e", 0.4154, 0.5936, 0.8038], ["F", "4e", 0.0489, 0.6115, 0.9066], ["F", "4e", 0.0699, 0.7317, 0.1732], ["F", "4e", 0.18, 0.1249, 0.773], ["F", "4e", 0.1708, 0.5895, 0.4753], ["F", "4e", 0.1872, 0.2742, 0.0176], ["F", "4e", 0.3888, 0.0556, 0.3769], ["F", "4e", 0.3606, 0.5604, 0.6766], ["F", "4e", 0.3479, 0.7434, 0.8458], ["F", "4e", 0.4467, 0.1272, 0.6868]], "relaxed_in": "r²SCAN+rVV10", "starting_structure": "a measured one from the Crystallography Open Database"}, "values": {"mean_charges_e": {"Sn": 1.64, "B": 2.52, "F": -0.83}, "charges_of_unlike_sites_e": {"F1": -0.78, "F2": -0.79, "F3": -0.79, "F4": -0.8, "F5": -0.79, "F6": -0.88, "F7": -0.88, "F8": -0.88, "F9": -0.87}, "mean_basin_volumes_Å3": {"Sn": 21.6, "B": 1.0, "F": 14.4}}, "ground_state": {"method": "r²SCAN+rVV10", "program": "our DFT code", "energy_above_hull_meV_per_atom": 0, "magnetic_order": "none"}, "notes_on_the_results": {"notes": ["The remaining notes are on the crystal's structure and ground state.", "The crystal's relaxation moved far from the starting structure.", "Its volume ends 7% smaller and its cell's a ends 8% shorter than in the measured structure from which it began. The calculation leaves out thermal and zero-point expansion."]}, "run_times": {"this_property": ["Our DFT code, r²SCAN+rVV10 single point with Bader charges (52 atoms, 54 k-points): 49 s on 16 vCPUs (AMD EPYC)."]}}